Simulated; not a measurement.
{"property": "migration barrier of a dopant or an impurity", "host": "LiTaO3", "host_structure": "rhombohedral", "guest": "H", "defect": "interstitial H", "charge": 1, "unpaired_electrons": 0, "choice_of_charge": "A rough first look in r²SCAN tried the charges +1 and −1. This one was taken as the lowest of those over part of the gap. It needn't be the stable one at a given Fermi level.", "definition": "The highest point of the lowest path that was found on which the guest can travel without end in at least one direction, counted from the defect's lowest form (a form is a relaxed local minimum), at a fixed charge and spin. As for diffusion in equilibrium, the path needn't pass through that form, though a guest that starts there has to get out of it first. The guest may take a host atom's site while that atom stays beside it (within 3.3 Å for the lowest form, unless the path has a lower one, and about 4.7 Å on the way, or 0.3 Å more in the larger cell). It leaves out the energy to form the defect, and any trapping at others.", "method": "Plane-wave PAW DFT in our DFT code, on the host's r²SCAN lattice, with the supercell fixed and all atoms free. Forms were relaxed from many starts and joined by climbing-image elastic bands, in r²SCAN at 420 eV, in 80 sites with one mean-value k-point. The search then went on from its low forms and hops in 250 sites with the Γ point. In all it took 72 relaxations and 59 bands in r²SCAN. r²SCAN's barrier is from single points on the deciding structures, at 520 eV with one mean-value k-point. HSE06's adds to each of those the change from r²SCAN to HSE06 in the 80-site cell, where both relaxed the forms and the bands. HSE06 had no search of its own. The barrier has no spin polarisation. Single points at 420 eV, with the searches' k-points, then tested the lowest form and the highest saddle against r²SCAN's triplet and, if that lay under 2.5 eV above, against a start with opposite spins. Warnings about magnetism can come from those. A charged cell has a uniform background, and no correction, which would nearly cancel in a barrier. There is no zero-point, thermal, spin–orbit or added dispersion term.", "known_errors": "Against measured barriers of interstitials, r²SCAN missed 13 in covalent semiconductors, mostly silicon, by 0.11 eV on average (at worst 0.75 too low); 5 of H, Li and He in TiO₂, SnO₂ and In₂O₃ by 0.42 eV on average (at worst 1.15 too low); and 10 loosely measured ones, most in nitrides, by 0.43 eV on average (at worst 1.15 too low). HSE06 did about as well. None was of a halogen or in HfO₂, ZrO₂ or Al₂O₃, and a measured barrier can include trapping or be along a harder direction. The search can miss a lower form or path. A second one, with other random starts and twice the effort, moved 3 of 97 barriers by over 0.1 eV. VASP, on the same structures, came within 0.02 eV of 18 r²SCAN barriers of closed-shell defects in hosts with a gap, on average, and 0.11 at worst.", "migration_barrier_eV": {"r2SCAN": 0.54, "HSE06": 0.54}, "r2SCAN_barrier_is_for_travel": "along [1 -1 -1]", "directions": {"about": "These are r²SCAN's as relaxed, and those by extent count from form A. Directions and planes are in the conventional cell, and stand for their equivalents, which together may span more dimensions than one path does. All but the lowest had a lighter search, and so are upper bounds.", "r2SCAN_barriers_by_extent_of_travel_eV": {"along [1 -1 -1]": 0.54, "in all three dimensions": 0.88}}, "path": {"about": "Structures and energies here are r²SCAN's as relaxed, before the final single points, and energies count from form A. A letter stands for all of a form's copies by symmetry, and a hop may be taken either way. Up to five of the lowest forms are listed, with those on the path. Other atoms than those named may lie well off their sites.", "forms": {"A": {"r2SCAN_energy_eV": 0.0, "is": "H between the sites. Nearest to the guest are 1 O at 0.99 Å and 1 O at 1.78 Å."}, "B": {"r2SCAN_energy_eV": 0.01, "is": "H between the sites. Nearest to the guest are 1 O at 0.99 Å and 1 O at 1.79 Å."}, "C": {"r2SCAN_energy_eV": 0.09, "is": "H between the sites. Nearest to the guest are 1 O at 0.99 Å and 1 O at 1.71 Å."}, "D": {"r2SCAN_energy_eV": 0.12, "is": "H between the sites. Nearest to the guest are 1 O at 1.00 Å and 1 O at 1.69 Å."}}, "hops": [{"hop": 1, "between": ["B", "A"], "largest_moves": "Li by 0.9 Å", "r2SCAN_energies_along_it_eV": [0.01, 0.02, 0.02, 0.02, 0.0]}, {"hop": 2, "between": ["B", "C"], "largest_moves": "H by 2.2 Å", "r2SCAN_energies_along_it_eV": [0.01, 0.02, 0.04, 0.32, 0.54, 0.42, 0.2, 0.09], "is_the_highest": true}, {"hop": 3, "between": ["B", "C"], "largest_moves": "Li by 1.0 Å and H by 0.7 Å", "r2SCAN_energies_along_it_eV": [0.01, 0.02, 0.0, 0.25, 0.09]}], "a_sequence_of_hops_that_repeats": [1, 2, 3, 1], "at_the_highest_saddle": "Nearest to the guest are 1 O at 0.96 Å and 1 Li at 1.79 Å."}, "r2SCAN_as_relaxed_by_sites_in_the_supercell_eV": {"80": 0.55, "250": 0.54, "80, for the larger cell's form and saddle": 0.54}, "structures": {"about": "The cells are the host's r²SCAN ones. The atoms are those within 4.5 Å of the guest, in Å from it, as r²SCAN relaxed them. The saddle needn't lie beside the lowest form.", "space_group": "R3c (161)", "conventional_cell_ang": [[5.137, 0.0, 0.0], [-2.568, 4.449, 0.0], [0.0, 0.0, 13.802]], "supercell_ang": [[0.0, 0.0, -13.802], [0.0, 14.829, 4.601], [12.842, 7.414, -4.601]], "lowest_form": ["H 0.00 0.00 0.00", "O 0.11 -0.69 -0.69", "O -0.54 0.94 1.41", "Li -1.62 -0.76 1.01", "Li 1.15 0.89 -1.60", "O 1.72 -0.72 1.52", "O -2.15 0.79 -0.81", "Ta 1.16 -2.27 0.27", "O 0.13 2.51 -0.80", "Ta -1.57 -0.64 -2.16", "Ta -1.52 2.33 0.15", "O -0.49 -2.31 1.51", "Ta 1.08 0.82 2.48", "O -2.42 -1.90 -0.76", "O 2.99 0.78 -0.79", "O -0.51 0.65 -3.09", "O 2.07 2.13 1.51", "O 2.70 -1.94 -0.78", "O 1.98 -0.44 -3.08", "O 0.41 -3.63 -0.81", "Li 3.64 -0.64 0.86", "O -0.86 -2.17 -3.04", "O 0.13 -0.44 3.82", "O -3.47 -0.72 1.53", "O -3.06 2.12 1.51", "Li 1.06 3.78 0.86", "Li 1.05 -2.14 3.25", "O -0.87 3.72 1.52", "Li -1.51 -3.60 -1.43", "O 1.69 2.26 -3.09", "Li -1.53 2.33 3.18", "Ta 3.63 -0.66 -2.15", "O 1.99 -3.47 1.52", "Ta 3.63 2.31 0.16", "O 0.40 2.26 3.78", "Li 1.05 -2.14 -3.73", "Li -4.10 0.84 -1.45", "O -3.17 -0.47 -3.11", "Ta 1.05 3.80 -2.14", "O -2.51 3.63 -0.80"], "highest_saddle": ["H 0.00 0.00 0.00", "O 0.04 0.95 0.15", "Li -1.18 -1.07 -0.82", "Ta 1.86 0.77 1.21", "O 0.03 -2.35 0.09", "O 2.25 -0.75 0.11", "O 0.58 -0.91 -2.18", "O 0.74 -0.51 2.40", "O -1.57 0.68 -2.18", "Ta -0.97 2.26 -1.30", "Li -0.91 2.20 1.74", "O -2.88 -0.81 0.06", "Ta 1.63 -2.23 -1.25", "O -1.93 0.57 2.37", "O -2.49 2.04 0.07", "Li 1.63 -2.23 1.75", "O 0.70 2.42 -2.21", "Li 1.62 0.74 -2.84", "O 2.66 2.09 0.11", "O 1.01 2.18 2.40", "Ta -0.92 -0.74 3.33", "O -1.92 -2.04 -2.24", "O -0.30 3.61 0.10", "O -1.57 -2.27 2.39", "Ta -3.50 0.72 1.02", "Ta -0.94 -0.74 -3.59", "Ta -0.95 -3.71 1.03", "Li 1.63 3.70 -0.56", "O 3.31 0.62 2.44", "O 3.56 0.70 -2.20", "O 2.54 -3.48 0.11", "Li 4.20 -0.74 -0.59", "O -2.59 -3.50 0.08", "O 3.26 -2.00 -2.20", "Ta -3.58 -2.26 -1.28", "O 0.99 -3.75 -2.21", "Li -3.50 -2.23 1.73"]}, "warnings_in_any_run_including_those_set_aside": {"cutoff_below_recommended": "The cutoff of 420 eV is below the recommended 500 eV.", "barrier_in_doubt": "The path is highest at an end point, so it has no barrier, to the accuracy of force_tolerance.", "neb_end_point": "The first end point is at least 0.006 eV higher than another geometry on the same side of the energy maximum, so the barrier from this end point is underestimated.", "lost_moment": "An atom or the cell lost its initial magnetic moment."}, "run_times": ["a first look at one charge, with several r²SCAN relaxations side by side, in our DFT code (81 atoms): 134 s on 16 vCPUs (AMD EPYC).", "a stretch of the search, which is many r²SCAN relaxations and elastic bands, in our DFT code, 2 runs (81 to 251 atoms): 2,239 to 2,503 s each on 16 vCPUs (AMD EPYC).", "r²SCAN single point, in our DFT code, 2 runs (81 atoms): 12 to 16 s each on 16 vCPUs (AMD EPYC).", "r²SCAN single point, at the higher cutoff and on the finer mesh, in our DFT code, 4 runs (251 atoms): 41 to 67 s each on 16 vCPUs (AMD EPYC).", "relaxations in r²SCAN and then in HSE06, in our DFT code, 3 runs (81 atoms): 48 to 92 s each on 16 vCPUs (AMD EPYC).", "elastic bands in r²SCAN and then in HSE06, with their ends' relaxations, in our DFT code (81 atoms): 266 s on 16 vCPUs (AMD EPYC).", "HSE06 single point, in our DFT code (81 atoms): 41 s on 16 vCPUs (AMD EPYC).", "r²SCAN single points that test a closed shell against spin-polarised states, in our DFT code, 3 runs (81 to 251 atoms): 37 to 147 s each on 16 vCPUs (AMD EPYC)."]}